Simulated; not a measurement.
{"formula": "LaCu2Au4", "space_group": "I4/mmm", "property": "Bader charges", "method": {"name": "r²SCAN, with Bader's analysis of the density", "program": "our DFT code", "known_error": "In our tests on over 100 crystals, our DFT code's and VASP's mean charges of an element differed by 0.01 e in the median, and by about 0.3 e at most, in perchlorates, where our DFT code's match a calculation with all the electrons."}, "notes": ["A Bader charge is not an oxidation state: in a salt it's usually smaller, and in an alloy it also counts how the atoms share the space.", "Our own script averages the atoms' charges, and gives any maximum of the density on a bond between two like atoms of a non-metal or metalloid to those atoms.", "Electrons between the atoms, as in an electride, count as an atom's unless the density has a maximum there.", "The values leave out spin–orbit coupling."], "values": {"mean_charges_e": {"La": 1.71, "Cu": 0.26, "Au": -0.56}, "mean_basin_volumes_Å3": {"La": 19.4, "Cu": 13.0, "Au": 21.0}}, "structure": {"cell": {"a": 7.032, "c": 5.242}, "sites": [["La", "2a", 0, 0, 0], ["Cu", "4d", 0, 0.5, 0.25], ["Au", "8h", 0.301, 0.301, 0]], "relaxed_in": "r²SCAN", "starting_structure": "a calculated one from the Alexandria database"}, "ground_state": {"method": "r²SCAN", "program": "our DFT code", "energy_above_hull_meV_per_atom": 73, "magnetic_order": "none"}, "run_times": {"this_property": ["Our DFT code, r²SCAN single point with Bader charges (7 atoms, 720 k-points): 20 s on 4 vCPUs (AMD EPYC)."]}}